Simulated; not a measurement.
{"material": "amorphous Sn₆₇Al₃₃ oxide", "nominal_atomic_percent": {"Al": 11.64, "O": 64.73, "Sn": 23.63}, "how_its_cells_were_made": "The learned potential PET-MAD-S 1.6 cooled 6 melts of about 102 atoms (starting temperature 3400 to 4000 K) at 75 to 88 K/ps, with its pressure corrected to DFT's, to 45% of their starting temperature, and then to 300 K in a few ps. VASP, in r²SCAN+rVV10 without spin, then relaxed each glass's atoms and volume at 0 K. Springs kept the hot anions from pairing. So fast a quench leaves more disorder than a real glass has, and the composition may really crystallise or unmix.", "cell": "Number 5 of 6. One cell's values scatter about the glass's.", "atoms_in_the_cell": {"Al": 12, "O": 66, "Sn": 24}, "structure": {"method": "A learned potential's quench, last relaxed in r²SCAN+rVV10 by our DFT code.", "cubic_cell_side_angstrom": 10.708, "positions_angstrom": {"Al": [[3.17, 4.6, 2.43], [0.1, 9.23, 7.8], [0.75, 4.24, 5.88], [3.35, 9.64, 4.65], [5.75, 5.6, 4.09], [9.08, 7.74, 10.06], [9.68, 1.07, 7.01], [2.98, 9.98, 0.46], [9.46, 3.55, 0.54], [5.79, 0.98, 6.22], [7.99, 5.91, 2.18], [3.32, 4.46, 6.64]], "O": [[6.71, 4.63, 2.66], [2.31, 3.3, 10.56], [5.21, 7.14, 4.99], [1.96, 8.95, 1.52], [2.5, 1.93, 8.33], [2.31, 3.26, 5.83], [10.68, 1.06, 8.65], [6.13, 2.35, 7.35], [4.99, 2.91, 10.25], [2.37, 8.72, 9.86], [3.98, 5.76, 3.43], [2.54, 6.23, 9.3], [7.75, 3.29, 0.19], [8.71, 1.02, 5.31], [3.01, 6.25, 6.74], [5.69, 1.75, 4.7], [8.87, 6.62, 8.62], [7.47, 9.86, 3.4], [4.78, 8.53, 8.4], [8.5, 0.86, 10.53], [2.16, 8.48, 4.11], [9.45, 4.73, 1.79], [0.78, 0.84, 3.0], [3.0, 5.63, 1.01], [6.96, 9.63, 0.94], [4.22, 4.09, 8.1], [8.11, 6.64, 0.52], [10.68, 2.26, 0.49], [0.37, 1.56, 6.0], [4.57, 8.74, 0.86], [4.12, 0.01, 10.02], [1.67, 9.95, 7.32], [9.46, 10.0, 6.98], [4.27, 3.24, 2.32], [10.03, 9.16, 9.44], [10.15, 4.16, 9.68], [7.8, 7.91, 5.95], [1.39, 5.61, 4.72], [8.91, 1.99, 2.54], [7.22, 4.29, 8.62], [1.18, 4.31, 7.75], [3.71, 8.7, 6.11], [6.2, 1.46, 1.86], [0.75, 7.58, 7.64], [7.23, 8.23, 9.44], [10.37, 3.72, 4.5], [6.67, 6.98, 2.93], [1.6, 3.78, 2.54], [5.54, 5.39, 10.69], [6.51, 10.04, 6.21], [4.23, 0.68, 7.03], [9.16, 6.3, 3.64], [0.73, 6.93, 2.24], [6.07, 6.34, 7.62], [10.11, 9.08, 4.45], [4.73, 9.82, 3.56], [3.32, 0.75, 1.8], [2.96, 0.62, 4.67], [10.08, 5.33, 6.55], [0.02, 6.82, 10.33], [4.75, 4.52, 5.52], [8.79, 2.39, 7.64], [1.59, 0.44, 0.11], [9.81, 9.83, 1.5], [6.33, 0.61, 9.08], [7.16, 5.04, 5.3]], "Sn": [[6.99, 6.14, 9.47], [4.63, 1.24, 3.2], [10.36, 0.13, 10.48], [0.15, 5.21, 3.12], [6.03, 3.41, 1.24], [8.69, 6.22, 5.55], [8.37, 9.73, 5.22], [8.0, 0.4, 1.81], [6.13, 4.35, 6.95], [0.49, 8.98, 2.85], [3.08, 6.84, 4.86], [2.77, 8.09, 7.98], [5.94, 8.71, 2.42], [2.28, 1.14, 6.49], [3.74, 4.72, 9.98], [4.45, 1.57, 8.85], [1.73, 1.95, 1.52], [0.02, 5.83, 8.52], [10.12, 1.78, 4.1], [0.9, 2.8, 9.2], [7.55, 2.24, 9.1], [1.83, 7.19, 0.41], [5.77, 9.5, 9.98], [5.77, 8.14, 6.65]]}}, "density": {"method": "The volume that VASP's r²SCAN+rVV10 gave after the learned potential's quench.", "known_error": "It was 4% from the measured density (root mean square) in 45 oxide glasses and dense films.", "g_per_cm3": 5.72}, "thermal_conductivity": {"method": "Calculated by the harmonic theory of Allen and Feldman, in r²SCAN+rVV10 without spin, by our plane-wave PAW DFT code. That relaxed the cell's atoms again at its volume, to 0.003 eV/Å, and found its force constants by perturbation theory, at 500 eV and Γ. They were interpolated to 4×4×4 wavevectors, with the long-ranged forces of the Born charges. A mode's diffusivity sums its couplings to the others by the heat flux, and we gave that sum's delta function a Gaussian's standard deviation of 1.2 meV, which is four spacings of the lower half of the modes. The modes have Bose–Einstein statistics, and the structure is frozen at every temperature. Anharmonicity, the long free paths of sound waves, any electrons' heat and a film's interfaces are left out.", "known_error": "It usually reads low, and it failed its check on films. For about 55 bulk oxide glasses at room temperature, it gave a median 0.8 of the measured value, and 0.65 to 1.1 for eight in ten. About a quarter of those were measured as diffusivities, which we multiplied by our own heat capacities. For 19 oxide and nitride films the median was 0.8 too, but that range was 0.5 to 1.6, and it predicted the changes between one laboratory's films no better than assuming none. In–Zn and In–Ga–Zn oxides read 0.45 to 0.75, and no oxide of Hf or Zr could be checked. Other temperatures are nearly unchecked, and the cold values can be much lower still, as Si₃N₄'s was at 100 K.", "at_300_k_w_per_m_k": 0.861, "along_x_y_and_z_at_300_k_w_per_m_k": [0.903, 0.807, 0.874], "by_temperature_w_per_m_k": {"100 K": 0.424, "150 K": 0.59, "200 K": 0.711, "250 K": 0.798, "300 K": 0.861, "400 K": 0.941, "500 K": 0.985, "600 K": 1.01}}, "dielectric_response": {"method": "Perturbation theory in r²SCAN+rVV10 by our DFT code, on a shifted 2×2×2 mesh, with the ions' part from the harmonic modes at Γ. One soft mode can dominate that part in a cell.", "known_error": "These weren't themselves checked against measurements. In 356 oxide cells both constants were a median 2% above those of a method in VASP, whose static constant erred by about 25% against measured oxides. That one was 1.6 to 1.8 times too high for five of nine films with much La or Zr, and only 0.4 to 0.6 of the four highest measured constants, those of Nb₂O₅, SrTa₂O₆, LaLuO₃ and a bismuth borate.", "electronic_dielectric_constant": 3.86, "static_dielectric_constant": 13.1, "mean_born_charges_e": {"Al": 2.98, "O": -2.02, "Sn": 4.06}}, "run_times": ["r²SCAN+rVV10 relaxation, perturbation theory with a field and Allen–Feldman sums in our DFT code (102 atoms): 460 s on 16 vCPUs (AMD EPYC)."]}